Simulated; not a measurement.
{"formula": "NaLi2US4", "space_group": "I-4m2", "property": "magnetic ground state among collinear orders", "method": {"name": "r²SCAN", "program": "dft", "known_error": "On compounds of Ce, Yb and the actinides in our tests, it told rightly whether a magnet has a net moment or is an antiferromagnet in 29 of 41, and gave moments to 30 of 43 that have no magnetic order. Its competing phases and elements may have used any of our builds. Put on one zero, their energies agreed within 0.13 meV per atom in nine of ten, but about one magnetic run in fifty ended in another state."}, "notes": ["The moments are spins alone, and a site's is that within a sphere whose radius is about 0.4 of its atom's shortest bond.", "A label such as S2 counts that element's sites, in the structure's order.", "The values with spin–orbit coupling rest on a further run, with no atom moved and the spins started along c. All the others leave it out. A small change in an actinide's spin doesn't show that the coupling matters little.", "A partly filled 5f shell has several states in r²SCAN, and a calculation can end in one that is up to 0.1 eV per atom above the lowest, with another gap and another ranking of the magnetic orders.", "The moments on uranium are the spins alone, without the orbital moment, which opposes the spin and is usually as large or larger. The real moments on uranium, and their order, may be quite different, or they may vanish.", "r²SCAN puts the filled 5f levels of uranium too high and the empty ones too low, so the real gap may be much wider than r²SCAN's.", "With spin–orbit coupling a gap in r²SCAN is usually too narrow, so it needn't be nearer the real one than the gap without."], "caution": "Some of these results are doubtful; see the notes after them.", "structure": {"cell": {"a": 5.416, "c": 10.893}, "sites": [["Na", "2a", 0, 0, 0], ["Li", "2b", 0, 0, 0.5], ["Li", "2c", 0, 0.5, 0.25], ["U", "2d", 0, 0.5, 0.75], ["S", "4e", 0, 0, 0.2583], ["S", "4f", 0, 0.5, 0.5204]], "relaxed_in": "r²SCAN", "starting_structure": "a calculated one from the Alexandria database"}, "values": {"magnetic_order": "antiferromagnetic", "kind_of_order_is_decided_in_this_method": true, "net_moment_μB_per_formula_unit": 0.0, "site_moments_μB": {"U": [1.17, -1.17], "S2": [0.07, -0.07]}, "with_spin_orbit": {"sizes_of_spin_moments_μB": {"U": 1.07}}, "without_it_on_the_same_k_points": {"sizes_of_spin_moments_μB": {"U": 1.18}}, "list_of_orders": [{"order": "the ground state's order (spins opposed in all of the U–U pairs at 5.42 Å and half at 6.66 Å)", "energy_meV_per_magnetic_atom": -10.0}, {"order": "spins opposed in half of the U–U pairs at 5.42 Å and half at 6.66 Å", "energy_meV_per_magnetic_atom": -4.8}, {"order": "parallel spins", "energy_meV_per_magnetic_atom": 0}, {"order": "spins opposed in none of the U–U pairs at 5.42 Å and all at 6.66 Å", "energy_meV_per_magnetic_atom": 1.0}]}, "ground_state": {"method": "r²SCAN", "program": "dft", "energy_above_hull_meV_per_atom": 42}, "notes_on_the_results": {"notes": ["By their coarse meshes of k-points, the list's energies can be several meV off.", "Spins are opposed in all of the U–U pairs at 5.42 Å and in half at 6.66 Å. The spins form alternating (110) layers, 3.8 Å apart. The pairs that S bridges at over 140° are U–S–U at 5.42 Å (176°), all opposed.", "This is the lowest state found from five collinear starts. The list's distances and energies, per U, are from rougher runs with fewer k-points, on the structure relaxed from parallel spins. With the full k-points, and relaxed only where that promised a gain, this state lies 9.5 meV per U below parallel spins. Relaxing this order promised next to no gain, so its structure is the one to which the parallel start relaxed. The list leaves out the state without moments, which lies at +709."]}}